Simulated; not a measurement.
{"guest": "O", "face": "Mo₃Si(110)", "about": "O on the face and between the atoms under it. That bears on whether it gathers at the face of a growing film of Mo3Si, or is buried in it. The face was cut from the crystal with a = 4.89 Å, with Si outermost.", "coverage": "7 O atoms in the cell, or 10.3 on each nm². One goes under the face while the others stay on their sites.", "method": "Plane-wave PAW DFT in VASP 6.6.1, with its usual datasets at 450 eV. rev-vdW-DF2 made the structures, from the proposals of the learned potential PET-MAD. RPBE, BEEF-vdW and r²SCAN+rVV10 are single points on those, with all lengths scaled to each one's own lattice. The face is an ideal one, in a small cell with no other defect, and energies are electronic unless they say otherwise. The slab is Mo36Si16, 10.1 Å thick with its lowest 16 atoms held, in a cell of 0.68 nm² by 23.9 Å. Its k-mesh is 3×3 for structures and 4×4 shifted for energies, which are extrapolated from a Gaussian smearing of 0.2 eV, and have a dipole correction. The slab's runs have no spin, and each state was tested for a magnet from one start in rev-vdW-DF2. Against rev-vdW-DF2's, lengths are +0.8% in RPBE, +0.4% in BEEF-vdW, -0.2% in r²SCAN+rVV10. A depth is measured from the surface that a ball of radius 4 Å traces as it rolls over the film's nuclei. An atom is on the face where that is negative, shallow down to 2.15 Å, and deep from there to 4.3 Å.", "search": "PET-MAD relaxed 64 layers on the lone atom's sites, and DFT 3 of them. The layer is the lowest whose atoms all stay apart and on the face. The atom that goes under is PET-MAD's most weakly bound, among those whose removal moves no other by over 0.9 Å, if there are any. PET-MAD relaxed 480 starts of that atom, on the face and under it, and found 99 minima that leave the other atoms on their sites. DFT relaxed the lowest few of each zone, and also started in up to three shallow holes where PET-MAD has no minimum. A zone's state is the lowest that ended there. Any structure in which whole planes of the film had slid was set aside, even if lower, since these values are for the unfaulted film. PET-MAD then tried 96 bands between near minima, and 48 pushes of the atom. A top is the highest saddle that DFT converged on the lowest route that was found between two states, and was followed down on both sides. A route may begin at any site on the face whose depth is less than −0.8 Å, since moves along the face are taken to be easier. A lower state or route may exist, and a hop this near the face needn't have the bulk's barrier. Last, as a test, each buried state with a film atom over 0.6 Å off its clean site was shaken at random, by about 0.08 Å an atom, and relaxed again. One such shake can miss an unstable state.", "known_errors": ["Our check against measurements, mostly quoted ones, had only lone atoms in pure metals, with no halogen and only two on a lattice site. It added the interstitials' zero-point energies. For the deepest H's energy against the enthalpy of solution in the bulk, in 14 cases (H), rev-vdW-DF2 was off by a mean 0.11 eV (24% of their mean size), and by 21% in the changes between them, which met our mark. The first figure is 42% in RPBE, 52% in BEEF-vdW and 23% in r²SCAN+rVV10. For the face's state against the deepest, beside the enthalpy of segregation, in 15 cases (C, S, Si and H), rev-vdW-DF2 was off by a mean 0.29 eV (23% of their mean size), and by 56% in the changes between them, which missed our mark. The first figure is 25% in RPBE, 25% in BEEF-vdW and 30% in r²SCAN+rVV10. Those on a lattice site were off by 0.70 eV (50%) and 0.75 eV (79%), against measurements that we had marked beforehand as weak.", "For the barriers against measured ones, most of which are of diffusion in the bulk and were set beside the inner hop's, in 15 cases (C, H, N and O), rev-vdW-DF2 was off by a mean 0.24 eV (18% of their mean size), and by 34% in the changes between them, which missed our mark. The first figure is 17% in RPBE, 19% in BEEF-vdW and 19% in r²SCAN+rVV10.", "In random samples, the differences between a case's states and tops moved by a mean 0.01 eV (1% of their mean size) and at most 0.10 eV, in 174 cases, with two more k-points each way in rev-vdW-DF2. Lone atoms' formation energies then moved by a mean 0.01 eV (1% of their mean size) and at most 0.14 eV, in 171 cases. The Bader charges' grid wasn't tested.", "Our DFT code, a second code with its own datasets, differed on the energies between states and tops by a mean 0.02 eV (1% of their mean size) and at most 0.14 eV, in 122 cases, and in r²SCAN+rVV10 by a mean 0.02 eV (1% of their mean size) and at most 0.15 eV, in 122 cases. It didn't repeat the formation energies.", "On lattice sites, a larger slab moved those differences in rev-vdW-DF2 by a mean 0.11 eV (13% of their mean size) and at most 0.53 eV, in 18 cases, and the formation energies by a mean 0.09 eV (5% of their mean size) and at most 0.59 eV, in 20 cases.", "Between the atoms, a larger slab moved those differences in rev-vdW-DF2 by a mean 0.08 eV (4% of their mean size) and at most 0.37 eV, in 9 cases, and the formation energies by a mean 0.05 eV (4% of their mean size) and at most 0.20 eV, in 9 cases.", "With three times the starts, on the same potential, 1 of 119 states and 1 of 15 tops were new or over 0.05 eV lower."], "states": {"on the face": {"mean_formation_energy_eV": {"from": "H2O less H2, in the gas", "rev-vdW-DF2": -0.81, "RPBE": -0.4, "BEEF-vdW": -0.67, "r²SCAN+rVV10": -0.84, "range": "0.44 eV, 65% of their mean size", "signs": "agree"}, "in_rev-vdW-DF2": {"depth_Å": -1.43, "height_over_the_clean_face's_outermost_atoms_Å": 0.89, "nearest_neighbours_Å": {"Si": [1.7], "Mo": [2.1]}, "nearest_other_guest_Å": 2.77, "bader_charge_e": -1.27, "largest_move_of_a_film_atom_Å": 0.24, "strain_energy_of_the_film_without_its_guests_on_the_structures_mesh_eV": 0.99, "wavenumbers_cm-1": "309 423 630", "it_and_its_neighbours_Å": "O 0.00 0.00 0.89; Si -1.45 -0.12 0.01; Mo 0.77 1.37 -0.51; O -2.70 -4.01 0.90; O -2.99 2.43 0.56; O 2.50 1.23 0.90; O -0.27 -2.75 0.95; O 0.22 3.14 0.56; O 2.62 -1.57 0.58"}}, "shallow": {"energy_over_that_on_the_face_eV": {"rev-vdW-DF2": 2.01, "RPBE": 2.1, "BEEF-vdW": 2.09, "r²SCAN+rVV10": 2.27, "range": "0.26 eV, 12% of their mean size", "signs": "agree"}, "in_rev-vdW-DF2": {"depth_Å": 0.02, "height_over_the_clean_face's_outermost_atoms_Å": -0.72, "nearest_neighbours_Å": {"Mo": [1.94, 1.98, 2.02, 2.27]}, "nearest_other_guest_Å": 2.65, "bader_charge_e": -1.13, "largest_move_of_a_film_atom_Å": 0.72, "strain_energy_of_the_film_without_its_guests_on_the_structures_mesh_eV": 3.31, "wavenumbers_cm-1": "291 473 693", "it_and_its_neighbours_Å": "O 0.00 0.00 -0.72; Mo -0.74 1.76 -0.39; Mo -0.04 -1.98 -0.62; Mo 1.12 0.50 -2.32; Mo -1.51 -0.61 -2.29; O 1.96 4.01 0.92; O -4.01 2.33 0.66; O 1.90 1.14 1.06; O -1.22 -2.80 0.93; O -0.59 3.04 1.05; O 1.68 -1.61 0.55"}}, "deep": {"energy_over_that_on_the_face_eV": {"rev-vdW-DF2": 3.07, "RPBE": 3.23, "BEEF-vdW": 3.2, "r²SCAN+rVV10": 3.26, "range": "0.19 eV, 6% of their mean size", "signs": "agree"}, "in_rev-vdW-DF2": {"depth_Å": 2.84, "height_over_the_clean_face's_outermost_atoms_Å": -3.37, "nearest_neighbours_Å": {"Si": [1.71], "Mo": [2.05, 2.05, 2.19]}, "nearest_other_guest_Å": 4.21, "bader_charge_e": -1.43, "largest_move_of_a_film_atom_Å": 0.43, "strain_energy_of_the_film_without_its_guests_on_the_structures_mesh_eV": 2.33, "wavenumbers_cm-1": "277 571 642", "it_and_its_neighbours_Å": "O 0.00 0.00 -3.37; Si -1.58 -0.57 -3.04; Mo 1.17 1.13 -2.13; Mo 0.95 -0.53 -5.11; Mo -0.46 2.02 -4.10; O 1.64 1.67 1.09; O 4.23 0.08 0.74; O 1.08 -1.14 0.99; O 4.17 2.91 1.05; O -1.08 0.81 0.62; O 1.33 -3.91 0.61"}}}, "barriers": {"rates": "By transition-state theory for one atom, at kT/h over the highest in free energy of the top and the two states, with no tunnelling or count of equivalent paths. Only that atom vibrates, harmonically and as in rev-vdW-DF2, with modes under 50 cm⁻¹ raised to that. At a top it has the two modes across its own motion.", "°C": [200, 300, 400], "from the face to the shallow state": {"route": "PET-MAD's route has 3 saddles, of which DFT tried the highest 1. DFT tried the tops of 2 routes.", "inward": {"barrier_eV": {"rev-vdW-DF2": 2.03, "RPBE": 2.1, "BEEF-vdW": 2.1, "r²SCAN+rVV10": 2.29, "range": "0.26 eV, 12% of their mean size"}, "rev-vdW-DF2_zero_point_change_to_the_top_eV": -0.01, "rev-vdW-DF2_prefactor_at_300_°C_per_s": "6.0e+12", "log10_rate_constant_per_s": {"rev-vdW-DF2": [-8.7, -4.9, -2.3], "RPBE": [-9.5, -5.6, -2.8], "BEEF-vdW": [-9.4, -5.5, -2.8], "r²SCAN+rVV10": [-11.5, -7.2, -4.2], "range": [2.8, 2.3, 1.9]}}, "outward": {"no_single_barrier_or_rate": "On PET-MAD the route passes a minimum 1.9 eV under this state, at a depth of -1.2 Å, from which it has to climb 0.7 eV. If it is that deep, it would hold the atom, and the top's height wouldn't give the time that this way takes.", "top_over_this_state_eV": {"rev-vdW-DF2": 0.02, "RPBE": 0.01, "BEEF-vdW": 0.0, "r²SCAN+rVV10": 0.02, "range": "0.02 eV, of values near zero"}}, "top_in_rev-vdW-DF2": {"depth_Å": -0.08, "height_over_the_clean_face's_outermost_atoms_Å": -0.62, "nearest_neighbours_Å": {"Mo": [1.93, 1.98, 2.02]}, "nearest_other_guest_Å": 2.57, "bader_charge_e": -1.12, "largest_move_of_a_film_atom_Å": 0.72, "strain_energy_of_the_film_without_its_guests_on_the_structures_mesh_eV": 3.17, "wavenumbers_cm-1": "460 680", "it_and_its_neighbours_Å": "O 0.00 0.00 -0.62; Mo -0.85 1.72 -0.39; Mo -0.17 -1.97 -0.64; Mo 1.01 0.45 -2.31; O 1.85 3.98 0.92; O -4.09 2.30 0.63; O 1.86 1.12 1.09; O -1.33 -2.82 0.92; O -0.71 3.01 1.04; O 1.58 -1.66 0.55"}, "minima_on_its_two_sides_in_rev-vdW-DF2": {"outer": {"is": "on the face", "depth_Å": -0.3, "eV_against_the_top_on_the_structures_mesh": -0.74}, "inner": {"is": "shallow", "depth_Å": 0.01, "eV_against_the_top_on_the_structures_mesh": -0.02}}}, "from the shallow state to the deep state": {"route": "PET-MAD's route has 7 saddles, of which DFT tried the highest 3. DFT tried the tops of 3 routes.", "inward": {"no_single_barrier_or_rate": "In rev-vdW-DF2 on the structures' mesh, the route passes a minimum 2.01 eV under this state, at a depth of -1.4 Å, from which it has to climb 3.38 eV. That minimum would hold the atom, and the top's height wouldn't give the time that this way takes.", "top_over_this_state_eV": {"rev-vdW-DF2": 1.38, "RPBE": 1.47, "BEEF-vdW": 1.41, "r²SCAN+rVV10": 1.37, "range": "0.10 eV, 7% of their mean size"}}, "outward": {"no_single_barrier_or_rate": "In rev-vdW-DF2 on the structures' mesh, the route passes a minimum 3.08 eV under this state, at a depth of -1.4 Å, from which it has to climb 2.02 eV. That minimum would hold the atom, and the top's height wouldn't give the time that this way takes.", "top_over_this_state_eV": {"rev-vdW-DF2": 0.32, "RPBE": 0.34, "BEEF-vdW": 0.3, "r²SCAN+rVV10": 0.38, "range": "0.08 eV, 24% of their mean size"}}, "top_in_rev-vdW-DF2": {"depth_Å": 1.68, "height_over_the_clean_face's_outermost_atoms_Å": -2.38, "nearest_neighbours_Å": {"Si": [1.7], "Mo": [2.03, 2.04]}, "nearest_other_guest_Å": 2.87, "bader_charge_e": -1.43, "largest_move_of_a_film_atom_Å": 0.33, "strain_energy_of_the_film_without_its_guests_on_the_structures_mesh_eV": 2.52, "wavenumbers_cm-1": "598 652", "it_and_its_neighbours_Å": "O 0.00 0.00 -2.38; Si -0.59 -1.19 -3.45; Mo -1.44 1.08 -1.45; Mo 1.97 0.54 -2.27; O 2.39 1.13 0.99; O -3.53 -0.45 0.72; O 1.86 -1.70 0.94; O -3.65 2.43 1.08; O -0.29 0.25 0.46; O -0.75 3.52 0.63"}, "minima_on_its_two_sides_in_rev-vdW-DF2": {"outer": {"is": "shallow", "depth_Å": 1.39, "eV_against_the_top_on_the_structures_mesh": -0.4}, "inner": {"is": "deep", "depth_Å": 2.32, "eV_against_the_top_on_the_structures_mesh": -0.22}}}}, "doubts": ["Some of these results are doubtful; see the notes after them."], "notes_on_the_results": {"doubts": ["The shallow state isn't the lowest that was found. A structure with a further guest on another site lies 1.48 eV lower, in rev-vdW-DF2 on the structures' mesh, and such structures weren't sought for themselves."]}, "run_times": ["rev-vdW-DF2 single points on a crystal at several volumes in VASP (8 atoms): 710 s on 16 vCPUs (AMD EPYC).", "RPBE single points on a crystal at several volumes in VASP (8 atoms): 120 s on 16 vCPUs (AMD EPYC).", "BEEF-vdW single points on a crystal at several volumes in VASP (8 atoms): 517 s on 16 vCPUs (Intel Xeon).", "r²SCAN+rVV10 single points on a crystal at several volumes in VASP (8 atoms): 455 s on 16 vCPUs (AMD EPYC).", "a search with the learned potential PET-MAD, 9 runs (52 to 59 atoms): 21 to 3,919 s each on 16 vCPUs (AMD EPYC, Intel Xeon).", "rev-vdW-DF2 relaxation of a slab in VASP, with the learned potential PET-MAD choosing the steps, 24 runs (52 to 59 atoms): 602 to 4,224 s each on 16 vCPUs (AMD EPYC, Intel Xeon).", "rev-vdW-DF2 single point on a slab in VASP, with Bader's charges by critic2, 9 runs (52 to 59 atoms): 524 to 1,220 s each on 16 vCPUs (AMD EPYC, Intel Xeon).", "RPBE, BEEF-vdW and r²SCAN+rVV10 single points on a slab in VASP, 6 runs (52 to 59 atoms): 2,684 to 3,931 s each on 16 vCPUs (AMD EPYC, Intel Xeon).", "rev-vdW-DF2 test for spin in VASP (52 atoms): 1,137 s on 16 vCPUs (AMD EPYC).", "rev-vdW-DF2 test for spin, force constants of a guest, and single point without it in VASP, 6 runs (59 atoms): 2,240 to 3,725 s each on 16 vCPUs (AMD EPYC, Intel Xeon).", "rev-vdW-DF2 search for a saddle in VASP, with the learned potential PET-MAD choosing the steps, 10 runs (59 atoms): 1,130 to 5,152 s each on 16 vCPUs (AMD EPYC, Intel Xeon).", "rev-vdW-DF2 relaxations from a saddle's two sides in VASP, with the learned potential PET-MAD choosing the steps, 2 runs (59 atoms): 2,731 to 5,014 s each on 16 vCPUs (Intel Xeon).", "rev-vdW-DF2 band between two minima in VASP, with the learned potential PET-MAD choosing the steps, 5 runs (59 atoms): 1,781 to 11,689 s each on 32 vCPUs (AMD EPYC, Intel Xeon).", "rev-vdW-DF2 relaxation of a molecule, and its single points in four functionals, in VASP, 2 runs (2 to 3 atoms): 132 to 209 s each on 16 vCPUs (AMD EPYC)."]}